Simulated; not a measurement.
{"formula": "Rb2SrCeTe4", "space_group": "P2/m", "property": "relaxed structure and formation energy", "method": {"name": "r²SCAN+rVV10", "program": "dft", "known_error": "On compounds with a large volume per atom in our tests, it missed measured formation enthalpies by 0.06 eV per atom and volumes by 1.7% on average. Its competing phases and elements may have used any of our builds. Put on one zero, their energies agreed within 0.13 meV per atom in nine of ten, but about one magnetic run in fifty ended in another state."}, "notes": ["A learned potential took the relaxation's first steps, and DFT finished it. No distortion of lower symmetry was looked for, except any that an order of spins or orbitals brings, so the crystal may be unstable against one.", "The values with spin–orbit coupling rest on a further run, with no atom moved. All the others leave it out.", "The hull is built from a list of measured and predicted phases of these elements, in the same method. Most of those were relaxed by a learned potential and then loosely by DFT, which in a few left the potential's cell as it was.", "A label such as Rb1 counts that element's sites, in the structure's order.", "The formation energy is relative to bcc Rb, fcc Sr (ferromagnetic in r²SCAN+rVV10, unlike the real metal; the moments lower that metal by about 8 meV per Sr atom), fcc Ce and trigonal Te.", "Our list of phases has no other structure of this formula, so none was compared.", "r²SCAN leaves the 4f electron of trivalent Ce at the Fermi level, which can make an insulator a metal. A partly filled 4f shell has several states in r²SCAN, and a calculation can end in one that is up to 0.1 eV per atom above the lowest.", "Without spin–orbit coupling, a narrow gap in r²SCAN+rVV10 of a compound of Sb, Te, Hg or Tl can be too wide as well as too narrow.", "With spin–orbit coupling a gap in r²SCAN+rVV10 is usually too narrow, so it needn't be nearer the real one than the gap without."], "caution": "Some of these results are doubtful; see the notes after them.", "structure": {"cell": {"a": 8.101, "b": 4.69, "c": 8.802, "beta": 107.72}, "sites": [["Rb", "1a", 0, 0, 0], ["Rb", "1e", 0.5, 0.5, 0], ["Sr", "1f", 0, 0.5, 0.5], ["Ce", "1g", 0.5, 0, 0.5], ["Te", "2m", 0.2578, 0, 0.7086], ["Te", "2n", 0.2825, 0.5, 0.2966]], "relaxed_in": "r²SCAN+rVV10", "before_relaxation": {"source": "a calculated one from the Alexandria database", "space_group": "P2/m", "cell": {"a": 8.196, "b": 4.745, "c": 8.92, "beta": 107.68}, "sites": [["Rb", "1a", 0, 0, 0], ["Rb", "1e", 0.5, 0.5, 0], ["Sr", "1f", 0, 0.5, 0.5], ["Ce", "1g", 0.5, 0, 0.5], ["Te", "2m", 0.2576, 0, 0.7059], ["Te", "2n", 0.285, 0.5, 0.2999]]}}, "values": {"formation_energy_eV_per_atom": -1.552, "energy_above_hull_meV_per_atom": 48, "cohesive_energy_eV_per_atom": 3.8, "band_gap_eV": 0.58, "gap_is_direct": false, "least_direct_gap_eV": 0.6, "density_g_per_cm3": 4.74, "volume_Å3_per_atom": 39.82, "magnetic_order": "none", "formation_energy_with_spin_orbit_eV_per_atom": -1.554, "band_gap_with_spin_orbit_eV": 0.4, "least_direct_gap_with_spin_orbit_eV": 0.47, "dimensions_of_bonding": 3, "is_polar": false, "nearest_neighbours_Å": {"Ce–Te": 3.07, "Sr–Te": 3.3, "Rb–Te": 3.57}, "neighbours": {"Rb1": "6 Te (4 at 3.73 and 2 at 3.77 Å) [RbTe₆ octahedron, angles 78 to 102°]", "Rb2": "6 Te (2 at 3.57 and 4 at 3.59 Å) [RbTe₆ octahedron, angles 76 to 104°]", "Sr": "6 Te (4 at 3.30 and 2 at 3.31 Å) [SrTe₆ octahedron, angles 83 to 97°]", "Ce": "6 Te (2 at 3.07 and 4 at 3.14 Å) [CeTe₆ octahedron, angles 84 to 96°]", "Te1": "1 Ce at 3.07 Å, 2 Sr at 3.30 Å and 3 Rb (2 at 3.59 and 1 at 3.77 Å)", "Te2": "2 Ce at 3.14 Å, 1 Sr at 3.31 Å and 3 Rb (1 at 3.57 and 2 at 3.73 Å)"}, "lowest_mixture_of_other_formulas": [{"formula": "RbCeTe2", "space_group": "R-3m", "share_of_atoms": 0.5, "formation_energy_eV_per_atom": -1.664, "structure_is_from": "the Materials Project"}, {"formula": "Rb2Te2", "space_group": "Pbam", "share_of_atoms": 0.25, "formation_energy_eV_per_atom": -1.033, "structure_is_from": "the Materials Project"}, {"formula": "SrTe", "space_group": "Fm-3m", "share_of_atoms": 0.25, "formation_energy_eV_per_atom": -2.04, "structure_is_from": "the Materials Project"}], "energy_above_that_mixture_meV_per_atom": 48}, "notes_on_the_results": {"notes": ["With a gap as narrow as this crystal's, r²SCAN+rVV10 can put the wrong valley lowest, as it does in Ge.", "Through its 6 Te, Sr shares edges with 2 Sr and 4 Ce. Through its 6 Te, Ce shares edges with 4 Sr and 2 Ce. That count leaves out Rb.", "No moments survive from a start with parallel spins.", "The band gap is indirect, from Γ to the zone-boundary point k = (0, 0.5, 0.5). The least direct gap lies at Γ. Here k is in the reciprocal axes of the conventional cell.", "Its Ce comes out tetravalent, with no moment, which is doubtful in a compound without N, O, F or Cl: in our tests Ce was trivalent in all 30 such compounds that had a gap and a measured structure, though most of their formulas ask for that. So the real crystal, if it exists, may have moments on Ce, and then a narrower gap or none, whatever the method's usual error."]}, "run_times": {"relaxation_and_ground_state": ["The learned potential PET-MAD, first guess at the structure, which DFT may not use (8 atoms): 15 s on 4 vCPUs (AMD EPYC).", "r²SCAN+rVV10 single point, 3 runs (8 atoms): from 14 s (36 k-points) to 37 s (128 k-points) on 4 vCPUs (Intel Xeon), summing to 73 s.", "r²SCAN+rVV10 relaxation, 2 runs (8 atoms): 12 s (120 k-points, 2 steps) and 14 s (54 k-points, 6 steps) on 16 vCPUs (Intel Xeon).", "r²SCAN+rVV10 single point with band energies, 2 runs (8 atoms, 80 k-points): 11 s (bands at 38 k-points) and 19 s (bands at 134 k-points) on 16 vCPUs (Intel Xeon).", "r²SCAN+rVV10 single point with band energies (8 atoms, 80 k-points, bands at 22 k-points): 31 s on 4 vCPUs (Intel Xeon).", "r²SCAN+rVV10+SOC single point with band energies, 2 runs (8 atoms, 36 k-points): 23 s (bands at 11 k-points) and 29 s (with a search for the band edges over many further k-points) on 16 vCPUs (Intel Xeon).", "Together these used 37 vCPU-minutes."]}}